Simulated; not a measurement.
{"formula": "Y6Mg5In", "space_group": "Cmmm", "property": "orbital make-up of the electronic states", "method": {"name": "r²SCAN, with Löwdin's projections of the states", "program": "our DFT code", "known_error": "In our tests on 61 crystals, our DFT code and VASP agreed within 0.05 eV on a centre and 1 point on a share nine times in ten, but another choice of orbitals often changes a share by 10 to 60% of itself, and typically moves a centre by 0.1 eV, or by 0.3 for an early metal's d and 0.7 for a metal's p."}, "notes": ["Our DFT code projects the states on free atoms' orbitals, made orthogonal by Löwdin's method, and our own script averages over energy, so counts and shares are approximate.", "A shell's centre is the mean energy of the middle 80% of its filled states, over all its element's atoms, and its marks are the means around their 10% and 90% points. Its count includes its share of the bonds, so a formally empty shell has one too.", "Energies are from the Fermi level, and states are counted down to −17 eV. A shell may have gaps between its marks, so its centre is a mean and needn't be a level. Weight in a distant band can pull a mark far out, and the centre too.", "Densities of states are of both spins, and are converged to about 5%, except beside narrow peaks and in dips. Those at the Fermi level are averaged over about 0.1 eV, so beside a steep edge they take in its tail.", "The rest of the states lies in shells that aren't named, such as most elements' outer s, or in no orbital, as between the atoms. Most metals' empty p shells aren't projected on, so their neighbours' counts and shares take in part of that weight.", "The d shell of Y is wide enough to take in part of the neighbours' states, so its weight in the filled states and at the Fermi level can be too high.", "These states are calculated without spin–orbit coupling, which would split In 5p."], "structure": {"cell": {"a": 5.375, "b": 16.15, "c": 7.578}, "sites": [["Y", "4k", 0, 0, 0.2514], ["Y", "8n", 0, 0.3342, 0.2501], ["Mg", "2b", 0.5, 0, 0], ["Mg", "4i", 0, 0.1669, 0], ["Mg", "4j", 0, 0.171, 0.5], ["In", "2c", 0.5, 0, 0.5]], "relaxed_in": "r²SCAN", "starting_structure": "a calculated one from the Alexandria database"}, "values": {"filled_shells": {"Y 4d": {"electrons_per_atom": 2.4, "centre_eV": -1.16, "lower_mark_eV": -3.0, "upper_mark_eV": -0.1}, "In 5s": {"electrons_per_atom": 1.3, "centre_eV": -5.67, "lower_mark_eV": -6.4, "upper_mark_eV": -3.5}, "In 5p": {"electrons_per_atom": 2.9, "centre_eV": -1.75, "lower_mark_eV": -3.6, "upper_mark_eV": -0.4}}, "states_at_the_fermi_level_per_eV_per_atom": 1.04, "mean_states_per_eV_per_atom_in_ranges_from_the_fermi_level": {"−1.5 to 0 eV": 0.82, "−0.3 to 0 eV": 1.06, "0 to 0.3 eV": 0.79, "0 to 1.5 eV": 0.76}, "shares_at_the_fermi_level_percent": {"Y 4d": 79, "In 5p": 3, "the rest": 18}, "states_at_the_fermi_level_per_eV_per_atom_of_its_element": {"Y 4d": 1.64, "In 5s": 0.021, "In 5p": 0.33}}, "ground_state": {"method": "r²SCAN", "program": "our DFT code", "energy_above_hull_meV_per_atom": 0, "magnetic_order": "none"}, "notes_on_the_results": {"notes": ["Within 1.5 eV of the Fermi level the density of states, per eV and atom and averaged over about 0.1 eV, is highest (1.11) at +1.25 eV. Within 1.5 eV of the Fermi level it is lowest (0.48) at +0.75 eV."]}, "run_times": {"this_property": ["Our DFT code, r²SCAN single point with density of states (12 atoms, 245 k-points, 1,521-point k-mesh for the density of states): 50 s on 16 vCPUs (AMD EPYC)."]}}